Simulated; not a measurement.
{"formula": "NiPt(CN)6", "space_group": "Fm-3m", "property": "electronic permittivity and Born charges", "method": {"name": "HSE06 perturbation theory, with the ions held, on the structure from r²SCAN, in its magnetic order and averaged over that order's domains", "program": "dft", "known_error": "In our tests of HSE06 on 15 magnetic insulators, beside four in which it gave no value or didn't finish, the electronic permittivity was typically 6% from the measured one, and no crystal's mean error was much over 10%, except in two compounds of Eu, whose values were 20 and 51% too high."}, "notes": ["The indices and the reflectance, at normal incidence, hold well below the gap and above the vibrations, and the polarisability is by Clausius and Mossotti's relation.", "Tensors have x along a and y in the plane of a and b, and a Born tensor is that of the atom at its site's listed position, with a row for each direction of the field.", "The structure's stability wasn't tested in HSE06.", "The values leave out spin–orbit coupling.", "The remaining notes are on the crystal's structure and ground state.", "r²SCAN can choose the wrong magnetic order, or give one to a crystal that really has none."], "caution": "The crystal's structure or ground state is in some doubt; see the notes after the results.", "values": {"electronic_permittivity": 2.41, "refractive_index": 1.55, "principal_refractive_indices": [1.552, 1.552, 1.552], "birefringence": 0.0, "reflectance_below_the_gap": 0.047, "electronic_polarisability_Å3_per_formula_unit": 21.5, "electronic_permittivity_tensor": [[2.41, 0, 0], [0, 2.41, 0], [0, 0, 2.41]], "born_charges_e": [{"site": "Ni", "mean": 2.1}, {"site": "Pt", "mean": 0.29}, {"site": "C", "mean": 0.26, "tensor": [[0.14, 0, 0], [0, 0.32, 0], [0, 0, 0.32]]}, {"site": "N", "mean": -0.66, "tensor": [[-1.2, 0, 0], [0, -0.39, 0], [0, 0, -0.39]]}]}, "structure": {"cell": {"a": 10.404}, "sites": [["Ni", "4a", 0, 0, 0], ["Pt", "4b", 0.5, 0.5, 0.5], ["C", "24e", 0.3068, 0, 0], ["N", "24e", 0.1963, 0, 0]], "relaxed_in": "r²SCAN", "starting_structure": "a calculated one from the Materials Cloud three-dimensional crystals database, as copied in the data set Massive Atomic Diversity"}, "ground_state": {"method": "r²SCAN", "program": "dft", "energy_above_hull_meV_per_atom": 349, "magnetic_order": "antiferromagnetic"}, "notes_on_the_results": {"notes": ["The remaining notes are on the crystal's structure and ground state.", "The spins lie 7.4 Å or more apart and hardly couple, so they would be paramagnetic at all but the lowest temperatures.", "Without a U, the gap in r²SCAN of a compound with moments on an open d shell can be several times too narrow."]}, "run_times": {"this_property": ["HSE06 single point (28 atoms, 4 k-points, spin-polarised): 24 s on 16 vCPUs (Intel Xeon).", "HSE06 DFPT permittivity and Born charges with their ground state (28 atoms, 4 k-points, further k-points of its own for the field's response, spin-polarised): 3.0 min on 32 vCPUs (Intel Xeon).", "Together these used 1.7 vCPU-hours."]}}